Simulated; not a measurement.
{"formula": "WMo2Te4S2", "space_group": "P3m1", "property": "band gap", "method": {"name": "HSE06, without phonons or spin–orbit coupling, but for the values that name the coupling", "program": "dft"}, "notes": ["The change that spin–orbit coupling makes to the gap is from HSE06 made self-consistent with it.", "In our tests on 16 gaps under 4 eV, HSE06 with the coupling was 0.2 eV narrower than measured on average, and it can be 1 eV narrower in an ionic crystal."], "caution": "Some of these results are doubtful; see the notes after them.", "values": {"band_gap_eV": 0.09, "gap_type": "indirect, but nearly direct", "valence_top_at": "L", "conduction_bottom_at": "K", "least_direct_gap_eV": 0.11, "least_direct_gap_at": "H", "band_gap_with_spin_orbit_eV": 0.0}, "structure": {"cell": {"a": 3.396, "c": 21.187}, "sites": [["W", "1a", 0, 0, 0], ["Mo", "1a", 0, 0, 0.3441], ["Mo", "1b", "1/3", "2/3", 0.686], ["Te", "1a", 0, 0, 0.5986], ["Te", "1a", 0, 0, 0.7734], ["Te", "1b", "1/3", "2/3", 0.2567], ["Te", "1b", "1/3", "2/3", 0.4315], ["S", "1b", "1/3", "2/3", 0.0704], ["S", "1b", "1/3", "2/3", 0.9295]], "relaxed_in": "r²SCAN+rVV10", "starting_structure": "a calculated one from the Alexandria database"}, "ground_state": {"method": "r²SCAN+rVV10", "program": "dft", "energy_above_hull_meV_per_atom": 92, "band_gap_eV": 0.0, "band_gap_with_spin_orbit_eV": 0.0, "magnetic_order": "none"}, "notes_on_the_results": {"notes": ["With the coupling, any gap is under 0.05 eV.", "The remaining notes are on the crystal's structure and ground state.", "The ground state's bands, in r²SCAN+rVV10, touch or overlap only slightly, and that functional can close a real gap."], "on_the_method": {"known_error": "In our tests on 27 semiconductors to which it gave under 1 eV, HSE06 missed the measured gap by 0.2 eV on average."}}, "run_times": {"this_property": ["HSE06 single point with band energies, 2 runs (9 atoms, 144 k-points, bands at 3 k-points): 2.9 to 3.4 min each on 16 vCPUs (AMD EPYC).", "HSE06 single point, 2 runs (9 atoms): 51 s (98 k-points) and 1.7 min (144 k-points) on 16 vCPUs (AMD EPYC).", "HSE06 single point with band energies (9 atoms, 98 k-points, bands at 4 k-points): 53 s on 16 vCPUs (AMD EPYC).", "HSE06+SOC single point with band energies (9 atoms, 144 k-points, bands at 2 k-points): 9.7 min on 32 vCPUs (AMD EPYC).", "Together these used 7.7 vCPU-hours."]}}